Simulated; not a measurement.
{"series": "The Zr vacancy on Al3Zr (D023)", "what_changes": "the face", "about": "These values are gathered from the members' own records, and the series may have further members that aren't given here. A pair of members is compared in the methods that have both. The methods disagree on it if two put it in opposite orders, each by more than any stated margin, and it's otherwise too close to tell if one is within that margin. Signs are counted likewise. A percentage is null where the mean size is within the margin. Agreement between methods doesn't show that they're right.", "quantities": [{"quantity": "its migration barrier in the easiest direction, in eV", "methods_and_checks": ["Plane-wave DFT, on the structures of each member's meta-GGA, which began from a learned potential's search. PBEsol and RPBE are single points. A migration barrier is the highest saddle of the lowest route found on which the defect advances without end, over the lowest form that has the same atoms, which needn't lie on that route. The faces are bare and relaxed, and are ideal cuts unless a note says otherwise. A plane's energy here is the mean of an ideal cut's two sides, so a single face of another plane can be lower. This method missed its lab check. The main method differed from 11 measured barriers of a metal's own adatom, on faces of Al, Cu, Ir, Rh and W, by 22% on average (9 too high), and gave no value for 1 more. Our limit for passing is 20%. Vacancies, formation energies and compounds' faces are unchecked."], "members": [{"member": "(101)"}, {"member": "(103)"}]}, {"quantity": "its activation energy in the easiest direction, with its effective formation from the bulk at the exact composition, in eV", "methods_and_checks": ["Plane-wave DFT, on the structures of each member's meta-GGA, which began from a learned potential's search. PBEsol and RPBE are single points. A migration barrier is the highest saddle of the lowest route found on which the defect advances without end, over the lowest form that has the same atoms, which needn't lie on that route. The faces are bare and relaxed, and are ideal cuts unless a note says otherwise. A plane's energy here is the mean of an ideal cut's two sides, so a single face of another plane can be lower. This method missed its lab check. The main method differed from 11 measured barriers of a metal's own adatom, on faces of Al, Cu, Ir, Rh and W, by 22% on average (9 too high), and gave no value for 1 more. Our limit for passing is 20%. Vacancies, formation energies and compounds' faces are unchecked."], "members": [{"member": "(101)"}, {"member": "(103)"}]}]}